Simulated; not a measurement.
{"formula": "Y6As2Te3S", "space_group": "C2/m", "property": "electric field gradients and quadrupole couplings", "method": {"name": "r²SCAN+rVV10", "program": "dft", "known_error": "In our tests on 74 crystals, 83 quadrupole couplings of various elements lay typically 10% from the measured ones, and within 25% four times in five, though small ones can be far off."}, "notes": ["The gradients are for atoms at rest. Vzz is the tensor's principal value of largest size. A coupling is the size of eQVzz/h, for the isotope's tabulated quadrupole moment Q (Stone, IAEA, INDC(NDS)-0833, 2021). A site's number counts its element's sites in the structure's order.", "Spin–orbit coupling is left out, which can move the gradients at and beside Te. In our tests it moved some heavy elements' by next to nothing, and Bi's in Bi₂Se₃ by over half."], "caution": "Some of these results are doubtful; see the notes after them.", "structure": {"cell": {"a": 18.434, "b": 4.147, "c": 8.47, "beta": 105.25}, "sites": [["Y", "4i", 0.1549, 0, 0.5973], ["Y", "4i", 0.1731, 0, 0.0642], ["Y", "4i", 0.4935, 0, 0.2776], ["As", "4i", 0.3335, 0, 0.1683], ["Te", "2a", 0, 0, 0], ["Te", "4i", 0.3322, 0, 0.6659], ["S", "2c", 0, 0, 0.5]], "relaxed_in": "r²SCAN+rVV10", "starting_structure": "a calculated one from the Alexandria database"}, "values": {"sites": {"Y1": {"Vzz_1e21_V_per_m2": 2.89, "asymmetry": 0.3}, "Y2": {"Vzz_1e21_V_per_m2": 0.38, "asymmetry": 0.39}, "Y3": {"Vzz_1e21_V_per_m2": -2.89, "asymmetry": 0.19}, "As": {"Vzz_1e21_V_per_m2": 0.78, "asymmetry": 0.99, "isotope": "75As", "quadrupole_coupling_size_MHz": 5.84, "highest_NQR_line_MHz": 3.36}, "Te1": {"Vzz_1e21_V_per_m2": 6.56, "asymmetry": 0.26}, "Te2": {"Vzz_1e21_V_per_m2": 4.88, "asymmetry": 0.14}, "S": {"Vzz_1e21_V_per_m2": 0.74, "asymmetry": 0.75, "isotope": "33S", "quadrupole_coupling_size_MHz": 1.25, "highest_NQR_line_MHz": 0.68}}}, "ground_state": {"method": "r²SCAN+rVV10", "program": "dft", "energy_above_hull_meV_per_atom": 25, "magnetic_order": "none"}, "notes_on_the_results": {"notes": ["By Löwdin's projections, As's p orbital along the axis of Vzz holds 1.35 electrons, and the two across it 1.35 each on average. These counts move charge from anions to cations, so they compare only between sites with like neighbours, and to about 0.03 electron. In our tests an imbalance of under 0.2 electron followed the gradient poorly.", "At Y1, Y2, Y3, Te1, Te2 and S, a coarser mesh of k-points may change the gradient by up to a quarter, or by 0.04 × 10²¹ V/m² where it is small.", "Where the asymmetry is near 1, Vzz's sign and axis say little."]}, "run_times": {"this_property": ["r²SCAN+rVV10 single point with electric field gradients, 2 runs (12 atoms): 18 s (288 k-points) and 25 s (600 k-points) on 16 vCPUs (AMD EPYC).", "r²SCAN+rVV10 single point (12 atoms, 288 k-points): 25 s on 16 vCPUs (AMD EPYC).", "Together these used 18 vCPU-minutes."]}}